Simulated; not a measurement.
{"formula": "Ca2NiZn4Ga3", "space_group": "P-4m2", "property": "Bader charges", "method": {"name": "r²SCAN, with Bader's analysis of the density", "program": "our DFT code", "known_error": "In our tests on over 100 crystals, our DFT code's and VASP's mean charges of an element differed by 0.01 e in the median, and by about 0.3 e at most, in perchlorates, where our DFT code's match a calculation with all the electrons."}, "notes": ["Sites are numbered by element in the order of the structure's list, and are given only where an element's atoms differ by 0.05 e or more.", "A Bader charge is not an oxidation state: in a salt it's usually smaller, and in an alloy it also counts how the atoms share the space.", "Our own script averages the atoms' charges, and gives any maximum of the density on a bond between two like atoms of a non-metal or metalloid to those atoms.", "Electrons between the atoms, as in an electride, count as an atom's unless the density has a maximum there."], "values": {"mean_charges_e": {"Ca": 1.4, "Ni": -0.43, "Zn": -0.26, "Ga": -0.45}, "charges_of_unlike_sites_e": {"Zn1": -0.15, "Zn2": -0.16, "Zn3": -0.36, "Ga1": -0.23, "Ga2": -0.56}, "mean_basin_volumes_Å3": {"Ca": 14.2, "Ni": 17.5, "Zn": 18.1, "Ga": 21.1}}, "structure": {"cell": {"a": 4.162, "c": 10.474}, "sites": [["Ca", "2g", 0, 0.5, 0.2436], ["Ni", "1a", 0, 0, 0], ["Zn", "1c", 0.5, 0.5, 0.5], ["Zn", "1d", 0, 0, 0.5], ["Zn", "2g", 0, 0.5, 0.8759], ["Ga", "1b", 0.5, 0.5, 0], ["Ga", "2g", 0, 0.5, 0.6398]], "relaxed_in": "r²SCAN", "starting_structure": "a calculated one from the Alexandria database"}, "ground_state": {"method": "r²SCAN", "program": "our DFT code", "energy_above_hull_meV_per_atom": 93, "magnetic_order": "none"}, "run_times": {"this_property": ["Our DFT code, r²SCAN single point with Bader charges (10 atoms, 486 k-points): 44 s on 4 vCPUs (Intel Xeon)."]}}